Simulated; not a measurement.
{"fragment": "O", "formula": "O", "covered_by": "CH2CHCHCH2*, 2 in the cell, or 2.0 a nm²", "face": "Ru(0001)", "about": "Part of a network of reactions for the thermal atomic layer deposition of Ru on itself. The slab was cut from the crystal at rev-vdW-DF2's lattice (a = 2.711, c = 4.276 Å), and is 6.4 Å thick, with its lowest 50% of atoms held. In rev-vdW-DF2's tests of this slab with Cl, CO and an adatom, a finer k-mesh than the energies' moved an energy of adsorption by up to 0.01 eV (0.5%), a wider cell (where the site was the same) by 0.01 eV (0.6%), and more held layers by 0.07 eV (3.3%), where the percentages are of those energies' mean size.", "method": "Plane-wave PAW DFT in our DFT code. rev-vdW-DF2 made the structures and vibrations, from starts that learned potentials proposed, and r²SCAN+rVV10, optB88-vdW and RPBE are single points on those structures. optB88-vdW is close kin to rev-vdW-DF2, so their agreement shows little. RPBE has no dispersion, so it binds large fragments too weakly, to the slab and to each other. A star marks what is adsorbed. Energies are electronic, with no zero-point energy unless they say so. PET-MAD ran with D3 dispersion. The slab is Ru64, with its lowest 32 atoms held, in a cell of 1.02 nm² by 22.5 Å, with a dipole correction. Its k-mesh is 2×2 shifted for structures and 3×3 shifted for energies, which are extrapolated from a Gaussian smearing of 0.2 eV. Each energy had a search for lower electronic states. rev-vdW-DF2's also tested for a magnet, and the other methods have spin only where it found one. In a bond or a structure the slab's atoms are marked (s) and the layer's (l), and z is from the slab's highest atom under the layer alone. Atoms count as bonded within 1.22 times the sum of their covalent radii plus 0.1 Å, and hollows of different stacking aren't told apart. Wavenumbers are with the slab held still, so by the reduced mass the stretch of a bond to one of its atoms is too low, by up to about half where that atom is much the lighter. The layer is held still too, so the stretch of a heavy atom's bond to one of its light atoms can be several times too low. The layer's copies are spectators, and whatever the equation names is added to them. Every structure has that same count, which stay whole on the slab but are arranged anew, and its energy is taken against the layer alone, as its own search arranged it, which needn't be the lowest way. What is added can squeeze the spectators into the rest of a small cell, which can cost more than on a wide face at this coverage. Only a metal atom that is added, bare or in a complex, may bond to spectators, and not if one of its ligands is their like. Any other bond to one counts as another species, and so as another step. Whether such a layer would form, or last at a process's temperature, isn't tested here.", "the_layer_alone_in_rev-vdW-DF2": {"copies_by_their_bonds": {"C to 1 Ru (×2); C to 2 Ru; C to 3 Ru": 2}}, "known_errors": ["Against 9 binding energies of H, O and small molecules on Ru, Rh and Ir, derived from measurements, the mean absolute error was 0.33 eV (29% of the mean size) in rev-vdW-DF2, 0.49 (43%) in r²SCAN+rVV10, 0.33 (29%) in optB88-vdW and 0.29 (25%) in RPBE. In rev-vdW-DF2, all of them were too strong. RPBE's error is mostly that of NH₃ and two alkanes, which it binds too weakly or not at all. In rev-vdW-DF2, 7 differences between them of over 0.2 eV (0.61 on average) were 25% off, and 100% had the right sign. So rev-vdW-DF2 missed our pass mark (0.2 eV and 25%, with differences under 50% off and 85% right in sign). Trends between faces are barely tested. No measured case had a halogen, a precursor or a large ligand, or was on Mo or a compound.", "That check is of clean faces. Among spectators only two values were checked, water's binding among O on Ru and CO's barrier to burning among O on Rh (with 0.44 of a layer, against the measured 0.5), and the mean absolute error was 0.18 eV (20% of the mean size) in rev-vdW-DF2, 0.33 (37%) in r²SCAN+rVV10, 0.18 (21%) in optB88-vdW and 0.27 (30%) in RPBE. These are too few for a pass.", "A lower arrangement may exist. A fragment that is no step's reactant has seldom had such a start.", "Of 161 random states and tops on covered faces, a search twice as long from another seed found one lower by over 0.1 eV for 29 (18%), by 1.12 eV at most, and only a higher one for 25. It found one for 1 of the 2 that had none.", "In 14 random cases with no spin in the narrower cells, VASP's r²SCAN+rVV10 gave the saddles' heights over their two ends within 0.008 eV of this program's on average (1.0% of their mean size), and 0.04 eV at worst."], "search": "The learned potential PET-MAD relaxed 72 starts, and then 32 changes to the lowest. Some were set aside, as a spectator broke up (12 starts). Another learned potential relaxed the lowest again. DFT relaxed 4 of the proposed structures.", "reaction": "H2O(g) → O* + H2(g)", "its_energy_eV": {"covered": {"rev-vdW-DF2": -0.61, "r²SCAN+rVV10": -0.65, "optB88-vdW": -0.69, "RPBE": -0.13, "range": "0.56 eV, 108% of their mean size (0.08 eV without RPBE)", "signs": "agree"}, "clean": {"rev-vdW-DF2": -0.63, "r²SCAN+rVV10": -0.72, "optB88-vdW": -0.68, "RPBE": -0.18}}, "rise_from_the_clean_face_eV": {"rev-vdW-DF2": 0.02, "r²SCAN+rVV10": 0.07, "optB88-vdW": -0.01, "RPBE": 0.05, "range": "0.08 eV, of values near zero (0.08 eV without RPBE)", "signs": "too near zero to tell"}, "in_rev-vdW-DF2": {"bonded": "O to 3 Ru", "bonded_on_the_clean_face": "O to 3 Ru", "bonds_to_the_slab_Å": {"O1–Ru(s)": [2.01, 2.01, 2.01]}, "bader_charge_e": -0.89, "work_function_eV": {"the_layer_alone": 3.98, "with_it": 4.07}, "wavenumbers_cm-1": "358 380 452", "to_the_nearest_spectators_Å": ["O1–H(l) 2.61", "O1–H(l) 2.73"], "structure_Å": "O1 0.00 0.00 1.18; Ru(s) -1.40 -0.79 -0.03; Ru(s) 1.41 -0.82 0.01; Ru(s) 0.01 1.62 -0.01; H(l) -0.16 -2.21 2.56; H(l) -2.05 1.13 2.59"}, "run_times": ["a search for a fragment's layers with the learned potential PET-MAD (124 atoms): 1,649 s on 16 vCPUs (AMD EPYC).", "anneals by molecular dynamics, and relaxations with a learned potential, and not DFT (84 atoms): 85 s on one shared H100.", "relaxations with a learned potential, and not DFT, 2 runs (84 to 85 atoms): 1 to 2 s each on one shared H100.", "rev-vdW-DF2 relaxation of a slab in our DFT code, 8 runs (84 to 85 atoms): 66 to 186 s each on 16 vCPUs (AMD EPYC, Intel Xeon).", "rev-vdW-DF2 single point on a slab in our DFT code, with a search for lower electronic states, 4 runs (84 to 85 atoms): 41 to 842 s each on 16 vCPUs (AMD EPYC, Intel Xeon).", "a search for a fragment's poses with the learned potential PET-MAD (65 atoms): 27 s on 16 vCPUs (AMD EPYC).", "a search for a fragment's poses among spectators with the learned potential PET-MAD (85 atoms): 215 s on 16 vCPUs (AMD EPYC).", "r²SCAN+rVV10 single point on a slab in our DFT code, with a search for lower electronic states, 2 runs (84 to 85 atoms): 166 to 284 s each on 16 vCPUs (AMD EPYC, Intel Xeon).", "optB88-vdW single point on a slab in our DFT code, with a search for lower electronic states, 2 runs (84 to 85 atoms): 76 to 98 s each on 16 vCPUs (AMD EPYC, Intel Xeon).", "RPBE single point on a slab in our DFT code, with a search for lower electronic states, 2 runs (84 to 85 atoms): 37 to 71 s each on 16 vCPUs (AMD EPYC, Intel Xeon).", "rev-vdW-DF2 force constants of an adsorbate by finite differences in our DFT code (85 atoms): 120 s on 16 vCPUs (Intel Xeon)."]}